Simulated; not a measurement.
{"formula": "Hf5Al3N", "space_group": "P6_3/mcm", "property": "dilute substitutional solute", "of": {"solute": "Ni"}, "method": {"name": "r²SCAN supercell, relaxed in a fixed cell and corrected for its strain", "program": "dft", "known_error": "In pure non-magnetic metals, plain r²SCAN missed 22 measured heats of solution by 0.13 eV on average and up to 0.5, 32 changes of volume by 0.6 Å³ and up to 3.8, with transition metals' the worst, and 18 bindings with a vacancy by 0.07 eV and up to 0.2, and all three heats at saturation were 0.3 to 0.7 eV too high; no compound was checked."}, "notes": ["One atom of Ni took the place of one of Hf or Al or N in a supercell of 54 atoms that repeats every 9.8 Å, and the atoms were relaxed in the fixed cell. Each of four unlike sites was calculated.", "An element's sites are numbered in the order in which the structure lists them.", "The values leave out spin–orbit coupling."], "caution": "Some of these results are doubtful; see the notes after them.", "values": {"replaces": "Hf", "site": ["Hf", "4d", "1/3", "2/3", 0], "heat_of_solution_from_its_element_eV": -0.27, "chemical_potential_of_the_replaced_atom_for_that_heat_from_its_element_eV": -0.28, "heat_of_solution_at_saturation_eV": 1.05, "change_of_volume_Å3_per_solute_atom": -12.5}, "structure": {"cell": {"a": 8.053, "c": 5.651}, "sites": [["Hf", "4d", "1/3", "2/3", 0], ["Hf", "6g", 0.225, 0, 0.25], ["Al", "6g", 0.5962, 0, 0.25], ["N", "2b", 0, 0, 0]], "relaxed_in": "r²SCAN", "starting_structure": "a calculated one from the Materials Project"}, "ground_state": {"method": "r²SCAN", "program": "dft", "energy_above_hull_meV_per_atom": 50, "magnetic_order": "none"}, "notes_on_the_results": {"notes": ["Its heat of solution on Hf1 is −0.27 eV, counted from ferromagnetic fcc Ni (space group Fm-3m), so dissolving it gives off heat. By these energies the host lies above a mixture of other phases, and so can't grow in equilibrium. The conditions that those would set stand in for its growth, with a chemical potential, counted from the element at 0 K, of −0.28 eV for Hf. The heat would be −0.23 eV on Al, 0.19 eV on N and 2.60 eV on Hf2. At saturation the heat on Hf1 is 1.05 eV, with chemical potentials, counted from the elements at 0 K, of −1.32 eV for Ni and −0.28 eV for Hf, in equilibrium with solid Hf₆Al₇ from Alexandria, solid Hf₄Al₃ from the Materials Project, solid Hf₃AlN from the Materials Project and solid Hf₃NiAl₂N (structure by analogy). That heat depends on how stable solid Hf₆Al₇ and solid Hf₃NiAl₂N really are, for which only a predicted structure was used. The higher the heat at saturation, the less dissolves. The host lies 50 meV per atom above its competing phases of other formulas, and is taken as level with them for the chemical potentials, which is a convention: setting them by the host and some of those phases could move a heat by many times that much.", "With the Ni on Hf1, relaxing moves the nearest atoms: 2 Hf by 0.08 Å inwards; 6 Al by 0.16 Å inwards. The Ni stays on the site, and as nearest neighbours has 6 Al at 2.67 Å and 2 Hf at 2.74 Å. By the cell's stress and the host's bulk modulus, each atom of Ni would shrink the crystal by 12.5 Å³, or 71% of a mean atom's volume. For the fixed cell's strain, 0.05 eV has been taken off its energy there. For a large misfit, larger cells changed the heats by up to 0.2 eV in our three tests, and may change them by more. The Ni has next to no moment.", "On Al the Ni would change the volume by −5.8 Å³, and has 9 Hf at 2.69 to 3.45 Å, 2 Al at 2.74 to 3.78 Å and 2 N at 3.39 to 3.65 Å. On N it would change the volume by +11.9 Å³, ends 1.10 Å off the site, and has 3 Hf at 2.28 to 2.45 Å and 1 Al at 2.68 Å. On Hf2 it would change the volume by −1.9 Å³, ends 0.82 Å off the site, and has 1 Al at 2.36 Å and 2 Hf at 2.83 Å.", "No site between the atoms was calculated. Each cell was relaxed again after the Ni had been pushed 0.3 Å off its place, so that no symmetry could hold it. That lowered the cell's energy by 0.54 eV for the lone Ni on N, and the results above are for that form. A lower form may still have been missed. Zero-point motion and the entropy of vibrations are left out."]}, "run_times": {"this_property": ["Choice of a supercell: 2 s on 16 vCPUs (AMD EPYC).", "r²SCAN single point (18 atoms, 525 k-points): 2.4 min on 16 vCPUs (AMD EPYC).", "r²SCAN single point, 15 runs: from 63 s (54 atoms, 3×3×3 k-mesh, spin-polarised) to 8.4 min (54 atoms, 175 k-points) on 16 vCPUs (AMD EPYC), summing to 52 min.", "r²SCAN relaxation in a fixed cell, 23 runs (54 atoms, 3×3×3 k-mesh): from 30 s (5 steps) to 10 min (spin-polarised, 15 steps) on 16 vCPUs, summing to 78 min.", "Together these used 35 vCPU-hours.", "Its runs, timed or not, include those on the perfect crystal, but not any shared ones behind its elements' energies and its competing phases."]}}